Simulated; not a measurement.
{"material": "AgIn₂ with Au on 3 of 8 Ag sites and Pb on 3 of 16 In sites", "family": "alloyed compounds of solder joints and wire bonds", "design": {"compound": "AgIn2", "pad_additive": "Au", "pad_percent": 40, "solder_additive": "Pb", "solder_percent": 20}, "formula": "Ag5Au3In13Pb3", "started_from": "a measured structure of the plain compound (Havinga et al., Journal of the Less Common Metals, 1972; Crystallography Open Database 1509415)", "space_group_of_that_start": "I4/mcm", "method": "r²SCAN, at 0 K, with the cell and atoms relaxed and without spin–orbit coupling", "check_against_measurements": {"summary": "For plain compounds the change of volume passed its check against diffraction, where differences between two missed by 1.6 percentage points (root mean square, 106 crystals), or 2.1 for those of Fe and Co (19). So did an additive's effect on it in alloys without Fe or Co, missing by 0.8 in 10 series. The heat was compared with calorimetry on 52 crystals, and on 11 additions, whose effects it missed by 3.7 kJ for each mole of atoms, against a bar of 2.5, and the energy above rivals is unchecked.", "properties": {"change of volume": {"bar": "missed, with an error in an additive's effect of 1.01 percentage points in alloys with Fe or Co, the only ones that missed, against a bar of 1 and 1.7 for predicting no change", "least_change_taken_as_resolved": "2.2 percentage points"}, "heat of reaction": {"bar": "missed, with an error in a change of 11 kJ for each mole of atoms, against a bar of 8 and 27 for predicting no change", "least_change_taken_as_resolved": "11.1 kJ/mol of atoms"}}}, "warnings": "The compound is in the lowest of the ordered structures that were tried, which isn't always the one that is known, and it may form only when hot or under pressure. Most measured compounds of Cu, Ni, Fe and Co give out more heat than is calculated, so a positive heat needn't mean that one doesn't form. The rivals are the elements and a list of binary compounds, calculated in the same way, with no solid solutions or ternary compounds. Phonons aren't tested.", "volume_change_on_forming_from_the_solid_elements_percent": -3.44, "heat_of_formation_kJ_per_mole_of_atoms": -7.96, "energy_above_its_rivals_kJ_per_mole_of_atoms": 5.58, "rivals_lowest_mixture_by_shares_of_the_atoms": {"Pb": 0.125, "Ag9In4": 0.116, "AgIn2": 0.384, "AuIn2": 0.375}, "largest_move_of_an_atom_on_relaxing_angstrom": 0.24, "largest_strain_of_the_cells_shape_percent": 0.7, "passes_the_test_of_stability": false, "test_of_stability": "On relaxing, no atom moves by over 0.6 Å and the cell's shape strains by at most 12%. The crystal also lies at most 5 kJ for each mole of atoms above its rivals, or, if the compound without additives already lies above its own rivals, at most 5 kJ more than that.", "volume_cubic_angstrom_per_atom": 23.097, "density_g_per_cm3": 9.719, "structure_before_relaxing": {"cell_angstrom": [[9.0173, 0.0, 0.0], [-3.6082, 8.2639, 0.0], [-3.6082, -3.5405, 7.4671]], "symbols": ["Ag", "Ag", "In", "In", "In", "In", "Ag", "Au", "In", "In", "In", "In", "Au", "Ag", "In", "Pb", "In", "Pb", "Au", "Ag", "Pb", "In", "In", "In"], "fractional_positions": [[0.5, 0.625, 0.125], [0.5, 0.375, 0.875], [0.6563, 0.5, 0.6563], [0.8437, 0.75, 0.0937], [0.8437, 0.8437, 0.5], [0.6563, 0.4063, 0.25], [0.5, 0.125, 0.625], [0.5, 0.875, 0.375], [0.6563, 0.0, 0.1563], [0.8437, 0.25, 0.5937], [0.8437, 0.3437, 0.0], [0.6563, 0.9063, 0.75], [-0.0, 0.375, 0.375], [0.0, 0.125, 0.125], [0.1563, 0.25, 0.9063], [0.3437, 0.5, 0.3437], [0.3437, 0.5937, 0.75], [0.1563, 0.1563, 0.5], [-0.0, 0.875, 0.875], [0.0, 0.625, 0.625], [0.1563, 0.75, 0.4063], [0.3437, -0.0, 0.8437], [0.3437, 0.0937, 0.25], [0.1563, 0.6563, -0.0]]}, "structure_after_relaxing": {"cell_angstrom": [[9.001, 0.0131, -0.0453], [-3.5897, 8.2548, 0.0509], [-3.6442, -3.5145, 7.4602]], "symbols": ["Ag", "Ag", "In", "In", "In", "In", "Ag", "Au", "In", "In", "In", "In", "Au", "Ag", "In", "Pb", "In", "Pb", "Au", "Ag", "Pb", "In", "In", "In"], "fractional_positions": [[0.50055, 0.62745, 0.11514], [0.50661, 0.37533, 0.88339], [0.66909, 0.50364, 0.67114], [0.83689, 0.75172, 0.08155], [0.83073, 0.82773, 0.49948], [0.64899, 0.40654, 0.25535], [0.5244, 0.13712, 0.64281], [0.52124, 0.89776, 0.37374], [0.64678, -0.00343, 0.14275], [0.85473, 0.25221, 0.60274], [0.85582, 0.35748, 0.01136], [0.64962, 0.89485, 0.73736], [-0.03351, 0.35733, 0.36427], [-0.01911, 0.118, 0.10718], [0.15764, 0.24797, 0.90438], [0.34148, 0.49812, 0.3458], [0.33785, 0.58738, 0.73891], [0.14674, 0.14536, 0.49415], [0.01049, 0.88171, 0.8791], [0.00206, 0.62064, 0.63552], [0.15666, 0.75219, 0.40571], [0.34479, 0.00142, 0.84455], [0.34504, 0.09663, 0.25244], [0.16442, 0.66486, 0.01119]]}, "additives_sites": "One ordered arrangement, the lowest that the learned potential PET-MAD found on relaxing candidates. It also gave the starting volume.", "run_times": ["search of arrangements with the learned potential PET-MAD (24 atoms): 69 s on 16 vCPUs (Intel Xeon).", "r²SCAN relaxation of the cell (24 atoms): 703 s on 16 vCPUs (Intel Xeon).", "r²SCAN relaxation of the cell (24 atoms): 667 s on 60 vCPUs (Intel Xeon).", "r²SCAN bands in the DFT code (24 atoms): 147 s on 60 vCPUs (Intel Xeon)."]}